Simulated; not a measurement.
{"formula": "La2S3", "space_group": "P2_1/m", "property": "Bader charges", "method": {"name": "r²SCAN+rVV10, with Bader's analysis of the density", "program": "our DFT code", "known_error": "In our tests on over 100 crystals, our DFT code's and VASP's mean charges of an element differed by 0.01 e in the median, and by about 0.3 e at most, in perchlorates, where our DFT code's match a calculation with all the electrons."}, "notes": ["Sites are numbered by element in the order of the structure's list, and are given only where an element's atoms differ by 0.05 e or more.", "A Bader charge is not an oxidation state: in a salt it's usually smaller, and in an alloy it also counts how the atoms share the space.", "Our own script averages the atoms' charges, and gives any maximum of the density on a bond between two like atoms of a non-metal or metalloid to those atoms.", "The remaining notes are on the crystal's structure and ground state.", "The gap in r²SCAN+rVV10 is typically 20 to 30% too narrow, by our tests."], "values": {"mean_charges_e": {"La": 1.93, "S": -1.29}, "charges_of_unlike_sites_e": {"S1": -1.29, "S2": -1.3, "S3": -1.26, "S4": -1.31, "S5": -1.26, "S6": -1.31}, "mean_basin_volumes_Å3": {"La": 21.3, "S": 30.9}}, "structure": {"cell": {"a": 11.457, "b": 4.194, "c": 11.813, "beta": 107.46}, "sites": [["La", "2e", 0.0471, 0.25, 0.188], ["La", "2e", 0.1625, 0.25, 0.5834], ["La", "2e", 0.4335, 0.25, 0.3295], ["La", "2e", 0.6831, 0.25, 0.0075], ["S", "2e", 0.1109, 0.25, 0.9591], ["S", "2e", 0.4027, 0.25, 0.5638], ["S", "2e", 0.4756, 0.25, 0.109], ["S", "2e", 0.7444, 0.25, 0.7791], ["S", "2e", 0.8133, 0.25, 0.2535], ["S", "2e", 0.9171, 0.25, 0.5999]], "relaxed_in": "r²SCAN+rVV10", "starting_structure": "a calculated one from the Open Quantum Materials Database"}, "ground_state": {"method": "r²SCAN+rVV10", "program": "our DFT code", "energy_above_hull_meV_per_atom": 53, "magnetic_order": "none"}, "notes_on_the_results": {"notes": ["The remaining notes are on the crystal's structure and ground state.", "The crystal lies 53 meV per atom above another structure of this formula, a measured one (COD 1527122) in space group Pnma."]}, "run_times": {"this_property": ["Our DFT code, r²SCAN+rVV10 single point with Bader charges (20 atoms, 84 k-points): 14 s on 16 vCPUs (AMD EPYC)."]}}